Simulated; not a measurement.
{"formula": "MgNiRuGa", "space_group": "Pmmm", "property": "electric field gradients and quadrupole couplings", "method": {"name": "r²SCAN", "program": "our DFT code", "known_error": "In our tests on 74 crystals, 83 quadrupole couplings of various elements lay typically 10% from the measured ones, and within 25% four times in five, though small ones can be far off."}, "notes": ["The gradients are for atoms at rest. Vzz is the tensor's principal value of largest size. A coupling is the size of eQVzz/h, for the isotope's tabulated quadrupole moment Q (Stone, IAEA, INDC(NDS)-0833, 2021).", "The gradient at Ni is less sure than the known error says. In our repeats of gradients over 0.3 × 10²¹ V/m² that passed our other checks, our DFT code's and VASP's sizes differed by over a quarter at 17 of 48 sites of Ni and 12 of 44 of Ir, against 4% of all others."], "caution": "Some of these results are doubtful; see the notes after them.", "values": {"sites": {"Mg": {"Vzz_1e21_V_per_m2": 1.37, "asymmetry": 0.07, "isotope": "25Mg", "quadrupole_coupling_size_MHz": 6.58, "highest_NQR_line_MHz": 1.97}, "Ni": {"Vzz_1e21_V_per_m2": 1.43, "asymmetry": 0.85, "isotope": "61Ni", "quadrupole_coupling_size_MHz": 5.61, "highest_NQR_line_MHz": 3.13}, "Ru": {"Vzz_1e21_V_per_m2": 2.49, "asymmetry": 0.41, "isotope": "101Ru", "quadrupole_coupling_size_MHz": 27.7, "highest_NQR_line_MHz": 8.06}, "Ga": {"Vzz_1e21_V_per_m2": -6.44, "asymmetry": 0.47, "Vzz_axis": "along b", "isotope": "69Ga", "quadrupole_coupling_size_MHz": 26.6, "highest_NQR_line_MHz": 13.8}}}, "structure": {"cell": {"a": 3.163, "b": 4.053, "c": 4.158}, "sites": [["Mg", "1a", 0, 0, 0], ["Ni", "1f", 0.5, 0.5, 0], ["Ru", "1d", 0.5, 0, 0.5], ["Ga", "1g", 0, 0.5, 0.5]], "relaxed_in": "r²SCAN", "starting_structure": "a calculated one from the Alexandria database"}, "ground_state": {"method": "r²SCAN", "program": "our DFT code", "energy_above_hull_meV_per_atom": 30, "magnetic_order": "none"}, "notes_on_the_results": {"notes": ["By Löwdin's projections, Ga's p orbital along the axis of Vzz holds 0.94 electrons, and the two across it 0.84 each on average. These counts move charge from anions to cations, so they compare only between sites with like neighbours, and to about 0.03 electron. In our tests an imbalance of under 0.2 electron followed the gradient poorly.", "At Mg, Ni and Ru, a coarser mesh of k-points may change the gradient by up to a quarter, or by 0.04 × 10²¹ V/m² where it is small.", "Where the asymmetry is near 1, Vzz's sign and axis say little."]}, "run_times": {"this_property": ["Our DFT code, r²SCAN single point with electric field gradients, 2 runs (4 atoms): 15 s (7,056 k-points) and 27 s (18,050 k-points) on 16 vCPUs (AMD EPYC).", "Our DFT code, r²SCAN single point (4 atoms, 3,960 k-points): 33 s on 4 vCPUs (AMD EPYC).", "Together these used 13 vCPU-minutes."]}}